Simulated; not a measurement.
{"formula": "BiI3", "space_group": "R-3", "property": "an insulator's band gap by Slater's half-occupation idea, a semilocal stand-in for GW", "method": {"name": "the DFT-1/2 method, starting from the crystal as relaxed in r²SCAN+rVV10", "program": "VASP 6.6.1; Quantum ESPRESSO 7.5 for the free atoms' tabulated potentials", "run_in": "PBEsol-1/2", "in_general": "Ferreira, Marques and Teles's method (2008) adds to PBEsol the change in an atom's potential on losing half an electron, cut off to give the widest gap. It is self-consistent, without spin–orbit coupling. Against Tran and Blaha's measured gaps (2017), ours average 0.3 eV too wide for 32 semiconductors (at worst 1.0), and too narrow for five wide-gap oxides (0.5), seven wide-gap halides (1.0), and copper(I) oxide and halides (0.9). Quantum ESPRESSO's atomic code gives that change in the potential, and VASP the levels. Our own scripts trim the change, add it to the PAW data, choose the shells and radii, and find the band edges.", "caveats": ["Its base functional and its rule for d shells were kept here partly because the alternatives overshot measured gaps further, and this crystal may have been among those compared."]}, "notes": ["In plain PBEsol, the valence top's projection on the atoms' orbitals is 88% I p and 12% Bi s. Half an electron was taken from I 5p."], "caution": "Some of these results are doubtful; see the notes after them.", "values": {"band_gap_in_PBEsol-1/2_in_eV": 3.33, "excess_of_the_least_direct_gap_over_the_band_gap_in_PBEsol-1/2_in_eV": 0}, "structure": {"cell": {"a": 7.55, "c": 20.871}, "sites": [["Bi", "6c", 0, 0, 0.1666], ["I", "18f", 0.0033, 0.3353, 0.9198]], "relaxed_in": "r²SCAN+rVV10", "starting_structure": "a measured one from the Crystallography Open Database"}, "notes_on_the_results": {"notes": ["Band gap in PBEsol-1/2, by VASP, on the structure that r²SCAN+rVV10 gave: 3.33 eV, direct, at a point near k = (0, 0, 1). Here k is in the reciprocal axes of the conventional cell.", "The radius was scanned on a coarser k-mesh, where plain PBEsol gives a gap of 2.34 eV. With I 5p's potential cut off at 1.73, 2.02 and 2.37 Å, the gap is 3.08, 3.31 and 3.26 eV, so 2.13 Å was taken, at the peak of a curve through those.", "With the correction, Bi 6s holds 16% of the top on that mesh, short of the quarter from which a shell is corrected. Correcting it too would give 3.45 eV there, in place of 3.33. That threshold is only a convention, and a like crystal may fall on its other side.", "With the correction, the projection is 81% I p and 18% Bi s at the valence top, and 64% Bi p and 23% I p at the conduction bottom. Spin–orbit coupling, which is left out, would lower a bottom of Bi p and narrow the gap.", "Band gap in r²SCAN+rVV10 itself, by our DFT code in the ground state: 2.72 eV, indirect, from a point near k = (0.09, 0.11, 0.76) to a point near k = (0, 0, 1)."]}, "run_times": {"this_calculation": ["VASP, PBEsol-1/2 ground state and band-edge search, with the coarser runs that choose the correction (8 atoms, 3×3×3 k-mesh): 3.6 min on 16 vCPUs (Intel Xeon)."]}}